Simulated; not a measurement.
{"formula": "Cu3PS4", "space_group": "Pmn2_1", "property": "lattice thermal conductivity", "of": {"temperature_K": 300}, "method": {"name": "the phonons' Boltzmann equation with three-phonon, four-phonon and isotope scattering, and wave-like tunnelling between branches, on forces from r²SCAN", "program": "The DFT code, phono3py 4.13 and FourPhonon 1.3, with our own scripts for the force constants", "known_error": "In our test of r²SCAN near 300 K on 44 crystals that are bonded in three dimensions, it lay typically 13% above single crystals' measured values and 50% above polycrystals', and one in ten was off by a factor of 2."}, "notes": ["The conductivity is a mean over directions, for the perfect lattice as it is at 0 K, whether or not that survives to this temperature.", "The force constants were fitted to the forces in 86 randomly displaced supercells, with Born charges found by perturbation theory with r²SCAN.", "The strongest bonds set the cubic forces' share, which says little of a loosely held atom.", "The carriers' medians are weighted by the heat that each mode carries, and that of the free path needn't be the product of the other two. These medians follow whichever modes still carry the heat, so more scattering can raise them.", "Branches are counted from the lowest at each wavevector.", "The phonons' mesh has 441 wavevectors, and a listed mode's share of the heat is that of all its equivalent wavevectors together. The modes nearest Γ also stand for the longer waves that the mesh misses, so their shares, and those of the lowest frequencies, depend on the mesh.", "Tunnelling between branches is in the conductivity, and is left out of the shares of the heat and of the medians. Tunnelling isn't calculated again for any figure in grains, with one isotope or without four-phonon scattering.", "The grains' walls are taken to scatter every phonon.", "Wavevectors q are in the reciprocal axes of the conventional cell.", "The remaining notes are on the crystal's structure and ground state.", "r²SCAN puts Cu's and Ag's filled d levels too high, so such a compound's gap is typically 0.6 to 1.1 eV too narrow, and can close."], "values": {"conductivity_W_per_m_K": 4.7, "conductivity_by_axis_W_per_m_K": {"a": 4.4, "b": 4.1, "c": 5.7}, "isotopically_pure_conductivity_W_per_m_K": 4.7, "conductivity_in_100_nm_grains_W_per_m_K": 2.1, "lattice_thermal_diffusivity_mm2_per_s": 2.2, "isochoric_heat_capacity_MJ_per_m3_K": 2.14, "heat_carriers": {"median_free_path_nm": 130, "median_speed_km_per_s": 2.7, "median_lifetime_ps": 37, "percent_of_heat_capacity_that_carries_half_the_heat": 0.23}, "frequency_below_which_heat_is_carried_cm-1": {"50%": 40, "90%": 63}, "percent_of_heat_by_frequency_cm-1": {"0 to 20": 16, "20 to 30": 13, "30 to 40": 22, "40 to 50": 16, "50 to 60": 18, "60 to 70": 7, "70 to 80": 2, "over 80": 5}, "percent_of_heat_by_branch": {"1": 29, "2": 36, "3": 28, "4": 1, "5": 0, "6": 0, "7 to 48": 5}, "modes_that_carry_the_most_heat": [{"branch": 3, "at": "q = (0, 0, 1/9)", "equivalent_wavevectors": 2, "frequency_cm-1": 40, "speed_km_per_s": 6.2, "lifetime_ps": 78, "percent_of_heat": 7.3}, {"branch": 2, "at": "q = (1/7, 0, 0)", "equivalent_wavevectors": 2, "frequency_cm-1": 19, "speed_km_per_s": 2.9, "lifetime_ps": 210, "percent_of_heat": 4.7}, {"branch": 2, "at": "q = (0, 0, 1/9)", "equivalent_wavevectors": 2, "frequency_cm-1": 17, "speed_km_per_s": 2.7, "lifetime_ps": 250, "percent_of_heat": 4.5}, {"branch": 3, "at": "q = (0, 1/7, 0)", "equivalent_wavevectors": 2, "frequency_cm-1": 43, "speed_km_per_s": 5.3, "lifetime_ps": 48, "percent_of_heat": 4.3}, {"branch": 3, "at": "q = (1/7, 0, 1/9)", "equivalent_wavevectors": 4, "frequency_cm-1": 50, "speed_km_per_s": 5.2, "lifetime_ps": 32, "percent_of_heat": 3.9}, {"branch": 1, "at": "q = (0, 0, 1/9)", "equivalent_wavevectors": 2, "frequency_cm-1": 17, "speed_km_per_s": 2.7, "lifetime_ps": 220, "percent_of_heat": 3.7}, {"branch": 3, "at": "q = (0, 1/7, 1/9)", "equivalent_wavevectors": 4, "frequency_cm-1": 54, "speed_km_per_s": 5.1, "lifetime_ps": 25, "percent_of_heat": 3.3}, {"branch": 1, "at": "q = (1/7, 0, 0)", "equivalent_wavevectors": 2, "frequency_cm-1": 19, "speed_km_per_s": 2.8, "lifetime_ps": 150, "percent_of_heat": 3.2}], "heat_capacity_weighted_anharmonic_linewidth_percent_of_frequency": 3.1, "cubic_forces_at_classical_thermal_displacements_percent_of_harmonic": 22, "four_phonon_percent_of_heat_carrying_phonons_scattering": 14, "tunnelling_percent_of_conductivity": 3}, "structure": {"cell": {"a": 7.219, "b": 6.291, "c": 6.039}, "sites": [["Cu", "2a", 0, 0.1514, 0], ["Cu", "4b", 0.247, 0.3248, 0.4923], ["P", "2a", 0, 0.8256, 0.5026], ["S", "2a", 0, 0.1355, 0.6231], ["S", "2a", 0, 0.8213, 0.1581], ["S", "4b", 0.2372, 0.668, 0.6182]], "relaxed_in": "r²SCAN", "starting_structure": "a measured one from the Crystallography Open Database"}, "ground_state": {"method": "r²SCAN", "program": "dft", "energy_above_hull_meV_per_atom": 0, "magnetic_order": "none"}, "notes_on_the_results": {"notes": ["The conductivity would be 18% higher without four-phonon scattering, and unchanged in the relaxation-time approximation.", "Our own correction for the longest sound waves, which phono3py's mesh samples poorly, gives 22% of the conductivity.", "A separate calculation of its harmonic spectrum, by frozen waves, found no imaginary mode at its own wavevectors."]}, "run_times": {"this_property": ["Drawing of randomly displaced supercells: 2 s on 4 vCPUs (AMD EPYC).", "r²SCAN single point, 30 runs: from 55 s (48 atoms, 12 k-points) to 7.3 min (80 atoms, 2×2×2 k-mesh) on 4 vCPUs, summing to 92 min.", "r²SCAN single point, 55 runs: from 14 s (48 atoms, 2×2×2 k-mesh) to 1.8 min (80 atoms, 2×2×2 k-mesh) on 16 vCPUs, summing to 32 min.", "r²SCAN single point, 5 runs (80 atoms, 9 k-points): 4 to 5 s each on one H100 GPU, summing to 23 s.", "r²SCAN DFPT permittivity and Born charges with their ground state (16 atoms, 96 k-points, 800-point k-mesh for the field's response in a reduced basis): 3.6 min on 16 vCPUs (AMD EPYC).", "phono3py and FourPhonon, phonon Boltzmann transport with three-phonon scattering and randomly sampled four-phonon processes, after a fit of force constants to given forces (16 atoms, 441 three-phonon q-points): 3.2 min on 16 vCPUs (AMD EPYC).", "Together these used 16 vCPU-hours and 23 s of an H100."]}}